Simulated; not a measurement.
{"formula": "NiInTeO6", "space_group": "P4_2nm", "property": "electronic permittivity and Born charges", "method": {"name": "HSE06 perturbation theory, with the ions held, on the structure from r²SCAN+U (U = 2.4 eV on Ni), in its magnetic order and averaged over that order's domains", "program": "dft", "known_error": "In our tests of HSE06 on 15 magnetic insulators, beside four in which it gave no value or didn't finish, the electronic permittivity was typically 6% from the measured one, and no crystal's mean error was much over 10%, except in two compounds of Eu, whose values were 20 and 51% too high."}, "notes": ["The indices and the reflectance, at normal incidence, hold well below the gap and above the vibrations, and the polarisability is by Clausius and Mossotti's relation. A single permittivity is a mean over directions, and the single index and the reflectance follow from the mean electronic permittivity. The principal indices are listed lowest first, and the birefringence is their spread.", "Tensors have x along a and y in the plane of a and b, and a Born tensor is that of the atom at its site's listed position, with a row for each direction of the field. An element's sites are numbered in the structure's order.", "The structure's stability wasn't tested in HSE06.", "The values leave out spin–orbit coupling.", "The remaining notes are on the crystal's structure and ground state.", "In our tests on oxides, the gap in r²SCAN with a U missed measured ones by 0.5 eV on average, and was about as often too wide as too narrow.", "r²SCAN+U can choose the wrong magnetic order, or give one to a crystal that really has none."], "caution": "Some of these results are doubtful; see the notes after them.", "structure": {"cell": {"a": 4.724, "c": 9.162}, "sites": [["Ni", "2a", 0, 0, 0], ["In", "2a", 0, 0, 0.3336], ["Te", "2a", 0, 0, 0.6661], ["O", "4c", 0.1776, 0.1776, 0.8349], ["O", "4c", 0.196, 0.196, 0.5166], ["O", "4c", 0.2053, 0.2053, 0.1597]], "relaxed_in": "r²SCAN+U (U = 2.4 eV on Ni)", "starting_structure": "a calculated one from the Alexandria database"}, "values": {"electronic_permittivity": 5.57, "refractive_index": 2.36, "principal_refractive_indices": [2.19, 2.19, 2.669], "birefringence": 0.479, "reflectance_below_the_gap": 0.164, "electronic_polarisability_Å3_per_formula_unit": 14.7, "electronic_permittivity_tensor": [[4.8, 0, 0], [0, 4.8, 0], [0, 0, 7.12]], "born_charges_e": [{"site": "Ni", "mean": 2.74, "tensor": [[2.55, -0.44, 0], [-0.44, 2.55, 0], [0, 0, 3.11]]}, {"site": "In", "mean": 3.53, "tensor": [[3.24, -0.71, 0], [-0.71, 3.24, 0], [0, 0, 4.12]]}, {"site": "Te", "mean": 5.87, "tensor": [[5.7, -1.94, 0], [-1.94, 5.7, 0], [0, 0, 6.23]]}, {"site": "O1", "mean": -1.82, "tensor": [[-1.52, -0.24, 0.02], [-0.24, -1.52, 0.02], [0.35, 0.35, -2.41]]}, {"site": "O2", "mean": -1.96, "tensor": [[-1.9, -0.56, 0.28], [-0.56, -1.9, 0.28], [0.15, 0.15, -2.08]]}, {"site": "O3", "mean": -2.29, "tensor": [[-2.32, -1.21, -0.4], [-1.21, -2.32, -0.4], [-0.69, -0.69, -2.23]]}]}, "ground_state": {"method": "r²SCAN+U", "program": "dft", "energy_above_hull_meV_per_atom": 99, "magnetic_order": "antiferromagnetic"}, "notes_on_the_results": {"notes": ["Where the gap without exact exchange is narrow or closed, as it is here, HSE06's electronic permittivity can be far off.", "The remaining notes are on the crystal's structure and ground state.", "The ground state's band edges weren't searched for again with spin–orbit coupling, so its gap with that may be too wide."]}, "run_times": {"this_property": ["HSE06 single point (36 atoms, 24 k-points, spin-polarised): 25 min on 16 vCPUs (AMD EPYC).", "HSE06 DFPT permittivity and Born charges with their ground state (36 atoms, 24 k-points, further k-points of its own for the field's response, spin-polarised): 24 min on 32 vCPUs (AMD EPYC).", "Together these used 20 vCPU-hours."]}}